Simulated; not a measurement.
{"formula": "Pd3P2Se6S2", "space_group": "P-3m1", "property": "lattice thermal conductivity", "of": {"temperature_K": 600}, "method": {"name": "the phonons' Boltzmann equation with three-phonon, four-phonon and isotope scattering, and wave-like tunnelling between branches, on forces from r²SCAN+rVV10", "program": "The DFT code, phono3py 4.13 and FourPhonon 1.3, with our own scripts for the force constants", "known_error": "In our test of r²SCAN+rVV10 near 300 K on 14 crystals of layers or chains, and none of molecules, it was typically a factor of 1.4 from the measured value, and mostly too high."}, "notes": ["The crystal is taken as perfectly ordered, and any mixing of its elements on one kind of site, as in a solid solution, would usually lower the conductivity, and greatly if their masses differ widely.", "The conductivity is a mean over directions, for the perfect lattice as it is at 0 K, whether or not that survives to this temperature.", "The force constants were fitted to the forces in 88 randomly displaced supercells, with Born charges found by perturbation theory with r²SCAN.", "Across weak bonds the value is the least sure: in three layered crystals, other random supercells moved it by 11 to 24%, and the ratio of the best direction to the worst by up to 37%.", "The strongest bonds set the cubic forces' share, which says little of a loosely held atom.", "The carriers' medians are weighted by the heat that each mode carries, and that of the free path needn't be the product of the other two. These medians follow whichever modes still carry the heat, so more scattering can raise them.", "Branches are counted from the lowest at each wavevector.", "The phonons' mesh has 567 wavevectors, and a listed mode's share of the heat is that of all its equivalent wavevectors together. The modes nearest Γ also stand for the longer waves that the mesh misses, so their shares, and those of the lowest frequencies, depend on the mesh. The four-phonon rates are sampled at random, so the lifetime and share of a mode that is scattered mostly that way can be far off.", "Tunnelling between branches is in the conductivity, and is left out of the shares of the heat and of the medians.", "Wavevectors q are in the reciprocal axes of the conventional cell.", "The remaining notes are on the crystal's structure and ground state.", "The gap in r²SCAN+rVV10 is typically 20 to 30% too narrow, by our tests."], "structure": {"cell": {"a": 7.149, "c": 7.353}, "sites": [["Pd", "3e", 0.5, 0, 0], ["P", "2d", "1/3", "2/3", 0.35], ["Se", "6i", 0.175, 0.825, 0.1923], ["S", "2d", "1/3", "2/3", 0.6109]], "relaxed_in": "r²SCAN+rVV10", "starting_structure": "a calculated one, made by putting other elements into a structure from the Materials Project or the Crystallography Open Database and relaxing it with the learned potential PET-OMat"}, "values": {"conductivity_W_per_m_K": 0.82, "conductivity_by_axis_W_per_m_K": {"a": 0.88, "b": 0.88, "c": 0.71}, "isotopically_pure_conductivity_W_per_m_K": 0.83, "conductivity_in_100_nm_grains_W_per_m_K": 0.67, "conductivity_by_axis_within_one_100_nm_grain_W_per_m_K": {"a": 0.73, "b": 0.73, "c": 0.55}, "frequency_below_which_heat_is_carried_in_100_nm_grains_cm-1": {"50%": 29, "90%": 96}, "percent_of_heat_by_the_lowest_three_branches_in_100_nm_grains": 79, "lattice_thermal_diffusivity_mm2_per_s": 0.51, "isochoric_heat_capacity_MJ_per_m3_K": 1.61, "heat_carriers": {"median_free_path_nm": 17, "median_speed_km_per_s": 1.4, "median_lifetime_ps": 11, "percent_of_heat_capacity_that_carries_half_the_heat": 0.88}, "frequency_below_which_heat_is_carried_cm-1": {"50%": 25, "90%": 84}, "percent_of_heat_by_frequency_cm-1": {"0 to 20": 36, "20 to 40": 46, "40 to 60": 7, "60 to 80": 1, "80 to 100": 3, "100 to 120": 2, "120 to 140": 0, "140 to 160": 2, "over 160": 3}, "percent_of_heat_by_branch": {"1": 26, "2": 30, "3": 27, "4": 3, "5": 1, "6": 1, "7 to 39": 11}, "modes_that_carry_the_most_heat": [{"branch": 3, "at": "q = (1/9, 0, 0)", "equivalent_wavevectors": 6, "frequency_cm-1": 15, "speed_km_per_s": 2.5, "lifetime_ps": 31, "percent_of_heat": 6.0}, {"branch": 2, "at": "q = (1/9, 0, 0)", "equivalent_wavevectors": 6, "frequency_cm-1": 10, "speed_km_per_s": 1.7, "lifetime_ps": 42, "percent_of_heat": 4.1}, {"branch": 2, "at": "q = (0, 1/9, 1/7)", "equivalent_wavevectors": 6, "frequency_cm-1": 14, "speed_km_per_s": 1.5, "lifetime_ps": 36, "percent_of_heat": 2.6}, {"branch": 3, "at": "q = (0, 0, 1/7)", "equivalent_wavevectors": 2, "frequency_cm-1": 16, "speed_km_per_s": 2.3, "lifetime_ps": 38, "percent_of_heat": 2.5}, {"branch": 3, "at": "q = (1/9, 0, 1/7)", "equivalent_wavevectors": 6, "frequency_cm-1": 24, "speed_km_per_s": 2.4, "lifetime_ps": 14, "percent_of_heat": 2.4}, {"branch": 1, "at": "q = (1/9, 0, 0)", "equivalent_wavevectors": 6, "frequency_cm-1": 8, "speed_km_per_s": 1.4, "lifetime_ps": 41, "percent_of_heat": 2.4}, {"branch": 1, "at": "q = (0, 1/9, 1/7)", "equivalent_wavevectors": 6, "frequency_cm-1": 11, "speed_km_per_s": 1.3, "lifetime_ps": 43, "percent_of_heat": 2.3}, {"branch": 3, "at": "q = (1/9, 1/9, 1/7)", "equivalent_wavevectors": 12, "frequency_cm-1": 31, "speed_km_per_s": 2.0, "lifetime_ps": 9.4, "percent_of_heat": 2.0}], "heat_capacity_weighted_anharmonic_linewidth_percent_of_frequency": 3.0, "that_linewidth_without_four_phonon_scattering_percent": 1.4, "cubic_forces_at_classical_thermal_displacements_percent_of_harmonic": 25, "four_phonon_percent_of_heat_carrying_phonons_scattering": 17, "tunnelling_percent_of_conductivity": 11}, "ground_state": {"method": "r²SCAN+rVV10", "program": "dft", "energy_above_hull_meV_per_atom": 13, "magnetic_order": "none"}, "notes_on_the_results": {"notes": ["The conductivity would be 52% higher without four-phonon scattering, and 3% lower in the relaxation-time approximation. The rise without four-phonon scattering is more than those collisions' share suggests, partly since it rests on modes with little other scattering, which are sampled coarsely.", "Our own correction for the longest sound waves, which phono3py's mesh samples poorly, gives 12% of the conductivity.", "The grains' walls are taken to scatter every phonon. The conductivity in grains includes 0.09 W/(m K) of tunnelling, which was calculated again with the walls' scattering added to the modes' widths. The values by axis within one grain include tunnelling.", "Tunnelling isn't calculated again for the mean values without four-phonon scattering and with one isotope of each element, but is held at 0.09 W/(m K).", "By the fitted force constants, the lowest optical mode at Γ is 61 cm⁻¹, moving the atoms mostly perpendicular to c, with 61% of its kinetic energy on Se and 39% on Pd; and the lowest mode of the waves that double the cell, at A, is 27 cm⁻¹, moving the atoms mostly perpendicular to c, with 53% of its kinetic energy on Se and 42% on Pd. Under 40 cm⁻¹ the fit can be off by tens of cm⁻¹, and can hide a weak instability. A mode can be low because its atoms are heavy, so these shares needn't show which atom is held most loosely.", "A separate calculation of its harmonic spectrum, by frozen waves, found no imaginary mode at its own wavevectors."]}, "run_times": {"this_property": ["Drawing of randomly displaced supercells: 2 s on 4 vCPUs (AMD EPYC).", "r²SCAN+rVV10 single point, 92 runs: from 11 s (39 atoms, 2×2×2 k-mesh) to 49 s (65 atoms, 12 k-points) on 16 vCPUs, summing to 37 min.", "r²SCAN DFPT permittivity and Born charges with their ground state (13 atoms, 5×5×5 k-mesh, further k-points of its own for the field's response): 43 s on 16 vCPUs (AMD EPYC).", "phono3py and FourPhonon, phonon Boltzmann transport with three-phonon scattering and randomly sampled four-phonon processes, after a fit of force constants to given forces (13 atoms, 567 three-phonon q-points): 5.3 min on 16 vCPUs (AMD EPYC).", "Together these used 11 vCPU-hours."]}}